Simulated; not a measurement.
{"formula": "La6AgSn", "space_group": "I4/mmm", "property": "optical response and colour of a metal", "method": {"name": "r²SCAN", "program": "dft", "known_error": "In our tests on 21 metals, its reflectance near 633 nm missed the measured one by 4 percentage points in the median, but by 19 to 28 in copper, TiN and AuAl₂, and in an earlier test by 38 in VN."}, "notes": ["The spectrum is that of independent particles, without local fields or spin–orbit coupling. The free electrons' damping isn't calculated, but taken as 0.1 eV. The transitions between bands are smeared by 0.1 eV, and their lifetimes, which would smooth peaks and dips, are left out.", "A reflectance is a flat surface's at normal incidence, and the colour is that of its mirror reflection in daylight. They and ε are means over polarisations. The film is free-standing and has that mean ε, and the sunlight is AM1.5G. The sphere is far smaller than the wavelength, and a value for a range is a mean over photon energy.", "r²SCAN misplaces the f levels of La, so the transitions from or to them are unreliable.", "The lowest plasmon is taken as the first energy at which ε₁ rises through zero with an ε₂ under 2, or under 5 if that zero is sharp. The strongest peak of energy loss can lie far higher. Over 8 eV ε₁ often grazes zero, so the plasmon can be many eV wide, and another zero could have counted. Its energy hasn't been tested against measurement."], "structure": {"cell": {"a": 5.7, "c": 16.062}, "sites": [["La", "4e", 0, 0, 0.275], ["La", "8g", 0, 0.5, 0.11], ["Ag", "2a", 0, 0, 0], ["Sn", "2b", 0, 0, 0.5]], "relaxed_in": "r²SCAN", "starting_structure": "a calculated one from the Alexandria database"}, "values": {"unscreened_plasma_energy_of_free_electrons_eV": 2.51, "least_unscreened_plasma_energy_over_polarisations_eV": 2.3, "polarisation_of_plasmon_and_onset": "across c", "lowest_plasmon_eV": 10.64, "interband_onset_eV": null, "reflectance_percent": {"450 nm": 61, "550 nm": 66, "633 nm": 66, "650 nm": 66}, "permittivity_at_633_nm": {"ε1": -9.4, "ε2": 22}, "interband_ε2": {"0.5 eV": 97, "0.75 eV": 68, "1 eV": 52, "1.25 eV": 41, "1.5 eV": 32, "2 eV": 22, "3 eV": 9.4, "5 eV": 3.8}, "plasmonic_quality_−ε1/ε2_at_633_nm": 0.42, "colour_CIELAB": {"L*": 84, "a*": 0, "b*": 4, "C*": 4}, "sunlight_absorbed_by_an_opaque_piece_percent": 34, "daylight_through_a_10_nm_film_percent": 23, "width_of_hyperbolic_range_eV": 0.0, "absorption_of_a_small_sphere_in_water_um2_per_um3": {"400 to 700 nm": 18, "700 to 1350 nm": 3.8}, "mean_interband_ε2_from_800_to_2500_nm": 55}, "ground_state": {"method": "r²SCAN", "program": "dft", "energy_above_hull_meV_per_atom": 60, "magnetic_order": "none"}, "notes_on_the_results": {"notes": ["The free electrons' plasma energy is 2.51 eV (2.6 across c and 2.3 along c). The plasmon is given for light polarised across c, where the crystal conducts best. That polarisation's ε₁ first rises through zero at 0.22 eV, but with an ε₂ of 180 that is too damped to count as a plasmon. The lowest zero that is sharp, or has little loss, is the plasmon at 10.64 eV.", "Up to 8 eV, the mean ε₂ of the transitions between bands has a local peak of 4.8 at 5.3 eV. For light polarised across c, the ε₂ of the transitions between bands is already over 1 at 0.3 eV, the lowest energy that is looked at, so no onset is given. A clear window, in which it stays under 1 just above the plasmon, is looked for only where the plasmon lies under 5 eV.", "At 633 nm, depending on the polarisation, it reflects 68% across c and 61% along c, a contrast of 7 points.", "Between 0.5 and 5 eV, a small sphere of it in water absorbs with its most prominent peak at 4.88 eV, where its cross-section for each volume is 124 μm² per μm³ and ε is −2.2 + 3.4i for the polarisation that absorbs most. The sphere's plasmon needs ε₁ near −3.5 and a small ε₂.", "From 0.55 eV to 0.97 eV, ε₁ is negative for one polarisation and positive for another, and that is the widest of several such stretches. But to count as hyperbolic it has to be larger in size than ε₂ in both, and no such range is 0.05 eV wide. Within that stretch it comes nearest at 0.74 eV, where ε is −10 + 75i across c and 8.3 + 61i along c."]}, "run_times": {"this_property": ["r²SCAN single point with independent-particle optics (8 atoms, 243 k-points, 192 bands, k·p interpolation between the k-points): 1.8 min on 4 vCPUs (Intel Xeon)."]}}